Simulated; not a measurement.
{"formula": "AgCr5S8", "space_group": "P2_1/m", "property": "refractive index and optical absorption", "method": {"name": "r²SCAN by independent particles, moved to HSE06's gap, without excitons, local fields, phonons or spin–orbit coupling", "program": "dft", "known_error": "We have no test on magnets, and in our tests on 54 other crystals with direct gaps over 1.2 eV, it missed the refractive index measured below the gap by 3% on average."}, "notes": ["In a magnet one shift for all transitions is crude, and those within an ion's own shell, which colour many such crystals, are missing.", "HSE06 can open a false gap in a magnetic chalcogenide, pnictide or intermetallic compound of V, Cr, Fe, Co or Ni that is really a metal, or make a real gap far too wide: in one of our tests three times the measured one.", "The onsets share the error of HSE06's gap. In our tests on 44 magnetic insulators of 3d metals, HSE06 missed the measured gap, mostly an edge of absorption, by 0.7 eV on average, and was usually too wide.", "The remaining notes are on the crystal's structure and ground state.", "r²SCAN can choose the wrong magnetic order, or give one to a crystal that really has none."], "caution": "The crystal's structure or ground state is in some doubt; see the notes after the results.", "structure": {"cell": {"a": 5.951, "b": 6.94, "c": 12.467, "beta": 97.01}, "sites": [["Ag", "2e", 0.3515, 0.25, 0.5308], ["Cr", "2a", 0, 0, 0], ["Cr", "2e", 0.4584, 0.25, 0.7799], ["Cr", "2e", 0.5441, 0.25, 0.2221], ["Cr", "4f", 0.0788, 0.502, 0.2346], ["S", "2e", 0.1291, 0.25, 0.8859], ["S", "2e", 0.2587, 0.25, 0.3374], ["S", "2e", 0.7428, 0.25, 0.6597], ["S", "2e", 0.8708, 0.25, 0.115], ["S", "4f", 0.2512, -0.0006, 0.6764], ["S", "4f", 0.3582, 0.0008, 0.1116]], "relaxed_in": "r²SCAN", "starting_structure": "a calculated one from the Materials Project"}, "values": {"refractive_index_at_long_wavelengths": 3.15, "electronic_permittivity": 9.9, "refractive_index_at_589_nm": 3.9, "refractive_index_at_589_nm_by_polarisation": {"at 20° from c": 3.73, "along b": 3.92, "at 27° from a": 4.04}, "birefringence_at_long_wavelengths": 0.106, "birefringence_at_589_nm": 0.313, "abbe_number": null, "onset_of_direct_absorption_at_1_per_μm_eV": 1.57, "onset_above_band_gap_eV": 0.22, "onset_of_direct_absorption_at_10_per_μm_eV": 1.81, "direct_absorption_at_589_nm_per_μm": 15, "efficiency_of_an_ideal_solar_cell_0.5_μm_thick_by_direct_absorption_percent": 25.7}, "ground_state": {"method": "r²SCAN", "program": "dft", "energy_above_hull_meV_per_atom": 22, "magnetic_order": "antiferromagnetic", "kind_of_order_is_decided_in_this_method": false}, "notes_on_the_results": {"notes": ["Every transition is moved up by 0.64 eV, which makes the least direct gap 1.38 eV, as in HSE06. The band gap in HSE06 is 1.34 eV, and without phonons nothing is absorbed between the two.", "The transition across r²SCAN's least direct gap is forbidden or nearly so: its Kane energy 2|p|²/m is under 0.01 eV. The first transition at that point whose mean Kane energy is 1 eV or more lies 1.55 eV higher.", "Some polarisation reaches 1 per μm at 1.55 eV, and at 1.74 eV all of them do, a spread of 0.19 eV. The first polarisation lies along b and the last nearly perpendicular to the bc plane, 90° apart.", "Up to 8 eV, the mean ε₂, smoothed by 0.1 eV, has peaks of 10 at 3.5 eV and 9.9 at 4.9 eV.", "Light of 589 nm lies above the direct gap, so the index there is the real part of a complex one, which we haven't tested and which can change fast with the wavelength. The mean index doesn't rise from 656 nm to 486, where it is 3.79 and 3.29, so it has no Abbe number.", "Sunlight (AM1.5G) offers 34.9 mA/cm² above the band gap of 1.34 eV, of which a film 500 nm thick on a mirror, with no reflection at its front, absorbs 26.9. With only the radiative loss of a perfect absorber with that gap, a film's efficiency would be 25.7%.", "The remaining notes are on the crystal's structure and ground state.", "The magnetic order is undecided, since the lowest states are too close to rank with confidence.", "Against the structure on which the magnetic orders were first compared, the lowest one's relaxation strains the crystal by up to 1.2% and shifts atoms by up to 0.10 Å.", "Without a U, the gap in r²SCAN of a compound with moments on an open d shell can be several times too narrow."]}, "run_times": {"this_property": ["HSE06 single point with band energies (56 atoms, 4 k-points, bands at 6 k-points, spin-polarised): 98 s on 32 vCPUs (AMD EPYC).", "r²SCAN single point with independent-particle optics (56 atoms, 48 k-points, 574 bands, k·p interpolation between the k-points, spin-polarised): 6.9 min on 16 vCPUs (AMD EPYC).", "r²SCAN single point with independent-particle optics (56 atoms, 48 k-points, 1 k-point for the optics, 175 empty bands, spin-polarised): 4.7 min on 16 vCPUs (AMD EPYC).", "Together these used 4.0 vCPU-hours."]}}